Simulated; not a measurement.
{"title": "A matched pair for the selective deposition of P-doped Si: PH₂(tBu), with no inhibitor, on bare Si and on SiO₂", "precursor": "PH₂(tBu) [(tert-butyl)phosphine]", "series": ["Selective deposition: PH₂(tBu) [(tert-butyl)phosphine], with no inhibitor, on two surfaces. The first is each member in turn, and the second is amorphous SiO₂ with 4.1 OH per nm²", "Selective deposition: each precursor, with no inhibitor, on two surfaces. The first is bare Si(100), with buckled dimers (p(2×2)), and the second is amorphous SiO₂ with 4.1 OH per nm²", "Selective deposition: PH₂(tBu) [(tert-butyl)phosphine], with no inhibitor, on two surfaces. The first is bare Si(100), with buckled dimers (p(2×2)), and the second is each member in turn"], "method": "Plane-wave PAW DFT, on periodic slabs. Learned potentials quenched any glass and proposed the poses and paths, and r²SCAN+rVV10 refined the lowest, so it gives the structures, bond lengths and charges. The other functionals' energies are single points on those structures, with hybrids only where the slab has a gap. A lower pose or path may exist, and only a few sorts of first reaction were searched.", "known_errors": "Such calculations failed our test of whether they predict a measured selectivity. A kinetic rule, which we fixed beforehand, turned their energies into a call of growth on one surface, on the other, or with no selectivity. It was right for 22 of 50 published cases (44%), where always saying “no selectivity” is right for 25. Of the 25 selective cases it got 6 and had 3 backwards, and it called 9 of the other 25 selective. Where all the functionals agreed it was right for 19 of 38. On 24 further cases it got 11, as does that same guess. This tests the slabs, the energies and that rule together, and says nothing of any one energy's accuracy. The simpler comparisons of rates that are given here weren't tested themselves, and neither they nor the methods' agreement should be read as a forecast of whether or where a film grows. Each surface is one small, ideal patch, which is taken to stay as it is. A rate is that of the most reactive site that was found, however scarce, so a face with few such sites can seem as reactive as one with many. Steps, grain boundaries, dirt, later reactions, the precursor's decomposition in the gas and the growth of nuclei are left out, so a ratio of first steps' rates isn't a film's selectivity. This method's transition states missed our check against measurements: r²SCAN+rVV10 put 18 of 19, mostly of small molecules on silicon and metals, lower against the gas than experiments do, and was off by 0.38 eV on average (76% of their mean size, or 3.7 decades in a rate at 250 °C), and rev-vdW-DF2 by 0.30 eV (59%). A second check judged r²SCAN+rVV10's mean errors by pass marks that we fixed beforehand. Its measurements are mostly of small molecules, and its desorptions mostly of weakly bound ones, near 200 K. The 55 free-energy barriers to desorption from metals were 22% off, mostly too high, which passes, but is no better than guessing one value for all (rev-vdW-DF2 was 30% off, mostly too low, and misses). Without Au and Ag r²SCAN+rVV10's error is 32%, which would miss. The 31 on bare oxides and graphite were 18% off, which passes (rev-vdW-DF2 was 29% off, and misses). The 20 prefactors of desorption were 1.5 decades off, mostly too high, which only just passes, but is no better than guessing one value for all. The 16 free-energy barriers to a first reaction on metals were 26% off, mostly too low, which misses (rev-vdW-DF2 was 26% off, mostly too low, and misses). The 14 free-energy barriers to a layer's decomposition on metals were 51% off, mostly too high, which misses, and is no better than guessing one value for all (rev-vdW-DF2 was 50% off, and misses). The worst was four times too high, in a perfect layer that left its fragments no free site, and 3 more layers gave no value. The 10 chances that a precursor reacts at a collision were 4.2 decades off, too high in 8, which misses, and is no better than guessing one value for all (rev-vdW-DF2 was 4.0 decades off, too high in 8, and misses). About half of those references are our estimates from the dose that saturates a face, whereas the calculation is for its best site. The 12 chances that H₂ or CH₄ reacts at a collision with a metal were 1.6 decades off, too high in 12, which passes (rev-vdW-DF2 was 1.0 decades off, too high in 10, and passes). The 43 full layers' densities were 27% off, which misses. On metals the outcome was right for 42 of 43 molecules that react on heating, and 18 of 27 that leave whole, which misses. Another 5 of its slowest cases hadn't ended. No rate was checked for a precursor of Mo, Ru or Hf, on a native oxide, or for any precursor on a layer. The SiO₂ slab isn't in its lowest form. The values here count from the slab as it was prepared, unless they say otherwise.", "definitions": "Energies are electronic ones, in eV, with no zero-point term. A binding energy, a top and a reaction energy count from the surface and the molecule apart, and are negative where they lie lower. A reaction's top is its highest saddle, or what stands in for one, and its products may lie higher still. Its barrier is that top above the whole molecule's bound state, as it's given. No barrier was searched between that state and the gas or a path's start, so the desorption barrier is taken as the binding's size. A reaction's values are those of the site where its path was followed, and its product may lie lower at another. A table of the fastest reaction's rates takes each method's own fastest at each temperature. A star marks what is bound to the surface, and ·H a molecule or ligand that has taken up a hydrogen.", "rates": {"about": "Rates are by transition-state theory, from each named method's energies on r²SCAN+rVV10's structures, with a value for each temperature. The spread is the range of the methods' logarithms. rev-vdW-DF2 and optB88-vdW are close kin, so their agreement shows little. Gases are ideal, with their translation, rigid rotation, symmetry number and spin. Calculated vibrations are r²SCAN+rVV10's harmonic ones, of the whole molecule and of the surface's light atoms that it engages. A small imaginary one counts as real, and any under 50 cm⁻¹ is raised to that. Estimated vibrations come from a rule of ours, which turns a gas's rigid motions into soft vibrations and is fitted to calculated ones, so their prefactors are only typical ones. On 919 calculated states, most of them outside that fit, it misses the free energy's thermal part by 12% on average (about 13-fold in a rate at 280 °C), and by far more with bulky ligands, so it's shifted to match a like calculated state where there is one. Every site is taken to cover 0.2 nm², to match the calculated one, to ignore its neighbours and to trap each molecule that strikes it while it's empty. Desorption follows from that by detailed balance. “At once” marks a constant over kT/h, about 10¹³ s⁻¹, where this theory fails and no spread is given. A reaction's rate is how fast an unreacted site is converted for good, if that were its only reaction. A product can fall back until its by-product leaves, or until a further step uses it up, which is assumed to take a second. Only the time that a site spends unreacted is counted, so a rate can exceed that step's. The rate includes the wait for a molecule, so it can't exceed the collisions, and methods that all reach that limit may still differ on the barrier. Tunnelling, other conformers and a weakly bound molecule's free gliding are left out, so the spread isn't the whole error. These are single steps on an ideal face, and not rates of growth.", "celsius": [400, 500, 600], "pressures_Pa": {"precursor": 10}}, "surfaces": {"bare Si": {"is": "bare Si(100), with buckled dimers (p(2×2))", "note": "The p(2×2) buckling stands in for the real face's closely related c(4×2).", "slab's_band_edges_from_the_vacuum_eV": {"r²SCAN+rVV10": {"highest_filled": -5.35, "lowest_empty": -4.9}, "HSE06-D3(BJ)": {"highest_filled": -5.51, "lowest_empty": -4.7}}}, "SiO₂": {"is": "amorphous SiO₂ with 4.1 OH per nm²", "note": "This is one patch of 1.5 nm² of one glass, whose sites differ from each other and from other patches'. It has strained small rings, and hollows about 5 Å deep.", "slab's_band_edges_from_the_vacuum_eV": {"r²SCAN+rVV10": {"highest_filled": -8.15, "lowest_empty": -1.93}, "HSE06-D3(BJ)": {"highest_filled": -9.09, "lowest_empty": -1.75}}}}, "precursor_on_the_clean_surfaces": {"bare Si": {"cell": "1.18 nm², 72 atoms before the gas, 2×2 k-points and 510 eV", "doubts": ["Scissions were searched for within a row of dimers. One across the trough between two rows is given only if a pose fell that way, and its top might be lower, as one molecule's was by 0.25 eV."], "whole_molecule": {"held_by": "1 bond between its P and the face's Si", "shortest_distances_Å": {"its P to the face's Si": 2.29}, "binding_energy_eV": {"r²SCAN+rVV10": -1.79, "rev-vdW-DF2": -1.61, "optB88-vdW": -1.69, "HSE06-D3(BJ)": -2.0, "spread": "0.39 eV (22%)"}, "vibrations": "calculated", "desorption": {"log10_rate_constant_per_second": {"r²SCAN+rVV10": [4.7, 6.3, 7.5], "rev-vdW-DF2": [6.1, 7.5, 8.6], "optB88-vdW": [5.5, 7.0, 8.1], "HSE06-D3(BJ)": [3.2, 5.0, 6.3], "spread": [2.9, 2.5, 2.3]}}}, "fastest_reaction_by_r²SCAN+rVV10_at_500_C": {"equation": "PH₂(tBu) → PH(tBu)* + H*", "doubts": ["Some of these results are doubtful; see the notes after them."], "sort": "scission of its P–H bond", "lengths_at_its_top_Å": {"P–H, parting": 1.76, "P–Si, forming": 2.26, "H–Si, forming": 1.82}, "barrier_eV": {"r²SCAN+rVV10": 0.53, "rev-vdW-DF2": 0.49, "optB88-vdW": 0.53, "HSE06-D3(BJ)": 0.66, "spread": "0.17 eV (32%)"}, "top_eV": {"r²SCAN+rVV10": -1.27, "rev-vdW-DF2": -1.11, "optB88-vdW": -1.16, "HSE06-D3(BJ)": -1.34, "spread": "0.23 eV (18%)"}, "reaction_energy_eV": {"r²SCAN+rVV10": -2.37, "rev-vdW-DF2": -1.96, "optB88-vdW": -2.12, "HSE06-D3(BJ)": -2.4, "spread": "0.44 eV (19%)"}, "vibrations": "calculated", "notes_on_the_results": {"doubts": ["By r²SCAN+rVV10 at 500 °C its product mostly falls back, so its rate rests on the assumed further step, and would be higher if that is quicker.", "Its reaction energy is that of a lower form of the product, to which no way was calculated."]}}, "other_reactions": [{"equation": "PH₂(tBu) → PH₂* + tBu*", "doubts": ["Some of these results are doubtful; see the notes after them."], "r²SCAN+rVV10": {"top_eV": -0.23, "reaction_energy_eV": -2.92}, "notes_on_the_results": {"doubts": ["Its saddle is that of one stage of the reaction, and wasn't joined to the reactants and the product, so a higher one may lie on the way."]}}]}, "SiO₂": {"cell": "1.45 nm², 101 atoms before the gas, 1×1 k-points and 540 eV", "whole_molecule": {"held_by": "1 hydrogen bond between its P and the face's H", "shortest_distances_Å": {"its P to the face's H": 2.24}, "bader_charge_of_the_bound_molecule_e": 0.1, "binding_energy_eV": {"r²SCAN+rVV10": -0.85, "rev-vdW-DF2": -0.81, "optB88-vdW": -1.03, "HSE06-D3(BJ)": -0.98, "ωB97M-V": -0.84, "spread": "0.22 eV (26%)"}, "vibrations": "calculated", "desorption": {"log10_rate_constant_per_second": {"r²SCAN+rVV10": [11.2, 11.9, 12.4], "rev-vdW-DF2": [11.5, 12.1, 12.6], "optB88-vdW": [9.8, 10.7, 11.3], "HSE06-D3(BJ)": [10.2, 11.0, 11.6], "ωB97M-V": [11.3, 11.9, 12.4], "spread": [1.7, 1.4, 1.3]}}}, "fastest_reaction_by_r²SCAN+rVV10_at_500_C": {"equation": "O–H* + PH₂(tBu) → O–PH(tBu)* + H₂", "sort": "exchange of its H with the face's O–H", "lengths_at_its_top_Å": {"O–H, parting": 1.17, "P–H, parting": 1.74, "H–H, forming": 1.06, "P–O, forming": 2.0}, "barrier_eV": {"r²SCAN+rVV10": 2.81, "rev-vdW-DF2": 2.65, "optB88-vdW": 2.74, "HSE06-D3(BJ)": 2.92, "ωB97M-V": 3.02, "spread": "0.37 eV (13%)"}, "top_eV": {"r²SCAN+rVV10": 1.96, "rev-vdW-DF2": 1.84, "optB88-vdW": 1.7, "HSE06-D3(BJ)": 1.94, "ωB97M-V": 2.18, "spread": "0.48 eV (24%)"}, "reaction_energy_with_the_by_product_in_the_gas_eV": {"r²SCAN+rVV10": -0.39, "rev-vdW-DF2": -0.42, "optB88-vdW": -0.6, "HSE06-D3(BJ)": -0.42, "ωB97M-V": -0.38, "spread": "0.22 eV (56%)"}, "desorption_barrier_of_the_by_product_eV": {"r²SCAN+rVV10": 0.07, "rev-vdW-DF2": 0.05, "optB88-vdW": 0.08, "HSE06-D3(BJ)": 0.07, "ωB97M-V": 0.07, "spread": "0.03 eV"}, "vibrations": "calculated and estimated"}, "other_reactions": [{"equation": "O–H* + PH₂(tBu) → O–PH₂* + isobutane", "r²SCAN+rVV10": {"reaction_energy_with_the_by_product_in_the_gas_eV": -0.38}, "notes_on_the_results": {"doubts": ["No path was found."]}}, {"equation": "PH₂(tBu) → C₄H₁₀P* + H*, by P–H scission, with the H going to the face's O, opening one of the face's Si–O bonds", "doubts": ["Some of these results are doubtful; see the notes after them."], "r²SCAN+rVV10": {"top_eV": 1.64, "reaction_energy_eV": 0.43}, "notes_on_the_results": {"doubts": ["At 500 °C its product mostly falls back.", "Another proposed path, which might be lower, came to nothing in DFT.", "A path with a saddle 0.29 eV lower was passed over, for its poorer product or its other stages."]}}]}}, "comparison": {"about": "These are calculated steps on ideal slabs, and no forecast of whether or where a film grows, even where the methods agree. A rule that we built on such steps called 22 of 50 published cases of selective deposition rightly (44%), where always saying “no selectivity” gets 25. What follows comes from the same states as the rates above. The precursor's uptake is how often an empty site gains it for at least a second. Where the bound molecule stays that long, every collision is assumed to count, less any that a calculated saddle before that state turns back. Otherwise it's the collisions times the chance of its likeliest reaction that leaves its central atom there. It has a range where a product can fall back or carry that atom off, or where the whole molecule, if it ignored its neighbours, would fill most sites but leaves within a second, as the further step that uses that state up takes a second or no time. Where r²SCAN+rVV10 has a by-product leave within that second, its calculated exit is the further step, and gives no range.", "log10_of_the_precursor's_uptake_on_bare Si_over_that_on_SiO₂": {"r²SCAN+rVV10": ["18.1 to 20.1", "14.4 to 18.5", "12.1 to 17.0"], "rev-vdW-DF2": ["14.7 to 19.7", "12.5 to 17.8", "11.2 to 16.3"], "optB88-vdW": ["15.3 to 18.7", "12.5 to 16.9", "12.2 to 15.5"], "HSE06-D3(BJ)": ["17.7 to 20.1", "14.1 to 18.4", "11.5 to 16.9"], "spread": [3.4, 1.9, 1.5]}, "at_500_C": "By r²SCAN+rVV10, on bare Si the precursor is taken up by reacting (PH₂(tBu) → PH(tBu)* + H*), at about 10^2 s⁻¹, or at about 10^4 s⁻¹ if that product, which can fall back, is used up at once. On bare Si that reaction may have an easier way than the one that is given, so the rate may be too low. On SiO₂ the precursor is taken up by reacting (O–H* + PH₂(tBu) → O–PH(tBu)* + H₂), at under 10^-10 s⁻¹. On SiO₂ a reaction whose path wasn't found could be faster. Its calculated uptake is at least tenfold faster on bare Si by all 4 methods."}, "run_times": {"about": "Measured hours of all the calculations that this pair draws on, most of which other records share. A card is a GPU.", "programs": ["dft", "dft", "PET-MAD-S 1.6.0", "simple-dftd3 1.7"], "r²SCAN+rVV10": {"core_hours": 150.04}, "rev-vdW-DF2": {"core_hours": 5.72}, "optB88-vdW": {"core_hours": 7.29}, "HSE06-D3(BJ)": {"core_hours": 25.08}, "ωB97M-V": {"core_hours": 38.64, "card_hours": 0.01}, "searches, and other runs": {"core_hours": 161.08, "card_hours": 0.17}}}